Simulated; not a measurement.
{"formula": "InBr3", "space_group": "C2/m", "property": "Seebeck coefficient against doping and temperature", "of": {"carriers": "holes"}, "method": {"name": "Boltzmann equation at a constant relaxation time, on r²SCAN's bands with spin–orbit coupling and without rVV10", "program": "The DFT code and BoltzTraP2 26.3.1", "known_error": "In our only tests with gaps over 1 eV in r²SCAN, on three oxides and TiCoSb, whose gaps reach 2.2 eV, it fell short of all 14 measured coefficients, typically by a third."}, "notes": ["BoltzTraP2 interpolated the bands from 233 k-points that symmetry leaves distinct, and misses further points near the edges by about 2 meV.", "Each mass is that of one parabolic band with as many holes and the same conductivity or Seebeck coefficient.", "The values without an axis are for grains of all orientations side by side. In so low a symmetry the axes are the conductivity's principal ones, which are found anew at each doping and temperature.", "While one sign of carrier conducts, the coefficient depends on how the relaxation time changes with energy, and not on its length. The second set of values has scattering in proportion to the density of states, which in doped crystals missed measurements by more, nearly always falling short, and sometimes had the wrong sign.", "Doping only moves the Fermi level in the static crystal's bands, which is crude at 10²¹ per cm³. Phonon drag and polarons are left out, and whether the crystal can be so doped or so heated isn't calculated.", "The remaining notes are on the crystal's structure and ground state.", "The gap of a halide in r²SCAN+rVV10 is typically 25 to 35% too narrow, by our tests."], "caution": "Some of these results are doubtful; see the notes after them.", "values": {"net_doping_per_cm3": [1e+18, 1e+19, 1e+20, 1e+21], "seebeck_coefficient_microvolt_per_K": {"300 K": [708, 510, 318, 143], "600 K": [789, 591, 393, 198], "900 K": [825, 626, 428, 230]}, "seebeck_coefficient_with_scattering_by_density_of_states_microvolt_per_K": {"300 K": [579, 382, 196, 73], "600 K": [715, 517, 322, 145], "900 K": [777, 579, 382, 192]}, "seebeck_coefficient_by_axis_microvolt_per_K": {"best conducting": {"300 K": [694, 496, 302, 120], "600 K": [770, 572, 374, 179], "900 K": [808, 610, 412, 215]}, "second": {"300 K": [700, 503, 375, 183], "600 K": [815, 616, 418, 217], "900 K": [838, 640, 441, 241]}, "third": {"300 K": [767, 569, 317, 173], "600 K": [814, 615, 418, 226], "900 K": [847, 648, 450, 252]}}, "conductivity_over_relaxation_time_1e18_per_ohm_m_s": {"300 K": [0.0099, 0.099, 0.96, 8.2], "600 K": [0.0066, 0.066, 0.66, 6.0], "900 K": [0.005, 0.05, 0.5, 4.7]}, "conductivity_over_relaxation_time_by_axis_1e18_per_ohm_m_s": {"best conducting": {"300 K": [0.019, 0.19, 1.9, 15], "600 K": [0.011, 0.11, 1.1, 9.6], "900 K": [0.0078, 0.078, 0.77, 7.0]}, "second": {"300 K": [0.0053, 0.053, 0.51, 5.6], "600 K": [0.0048, 0.048, 0.47, 4.6], "900 K": [0.0039, 0.039, 0.39, 3.8]}, "third": {"300 K": [0.005, 0.05, 0.5, 4.2], "600 K": [0.004, 0.04, 0.4, 3.8], "900 K": [0.0034, 0.034, 0.34, 3.2]}}, "fermi_level_below_the_valence_band_top_eV": {"300 K": [-0.14, -0.08, -0.02, 0.06], "600 K": [-0.35, -0.23, -0.11, 0.02], "900 K": [-0.59, -0.41, -0.23, -0.04]}, "conductivity_mass_in_electron_masses": {"300 K": [2.8, 2.9, 2.9, 3.4], "600 K": [4.2, 4.2, 4.3, 4.7], "900 K": [5.6, 5.6, 5.7, 6.0]}, "seebeck_mass_in_electron_masses": {"300 K": [5.3, 5.3, 5.4, 5.7], "600 K": [4.9, 4.9, 4.9, 4.7], "900 K": [4.3, 4.3, 4.3, 4.1]}, "highest_power_factor_over_relaxation_time_1e10_W_per_m_K2_s": {"300 K": 17, "600 K": 24, "900 K": 25}, "doping_at_that_power_factor_per_cm3": {"300 K": 8e+20, "600 K": 1e+21, "900 K": 1e+21}, "seebeck_coefficient_at_that_power_factor_microvolt_per_K": {"300 K": 162, "600 K": 198, "900 K": 230}, "gap_of_these_bands_eV": 3.01}, "structure": {"cell": {"a": 6.729, "b": 11.648, "c": 6.683, "beta": 109.16}, "sites": [["In", "4g", 0, 0.1665, 0], ["Br", "4i", 0.2321, 0, 0.2477], ["Br", "8j", 0.2474, 0.173, 0.7556]], "relaxed_in": "r²SCAN+rVV10", "starting_structure": "a measured one from the Crystallography Open Database"}, "ground_state": {"method": "r²SCAN+rVV10", "program": "dft", "energy_above_hull_meV_per_atom": 0, "magnetic_order": "none"}, "notes_on_the_results": {"notes": ["The bands have a gap of 3.01 eV, against a gap of 3.05 eV without spin–orbit coupling.", "Within 0.3 eV of their top, the valence bands have maxima at the zone-boundary point k = (0, 1, 0) (one valley), at the zone-boundary point k = (0, 0, 0.5) (one valley, 0.07 eV lower), at Γ (one valley, 0.13 eV lower), at a point near k = (0.31, 1, −0.3) (2 valleys, 0.14 eV lower) and further off at other points. Here k is in the reciprocal axes of the conventional cell. Valleys with a barrier of under 15 meV between them count as one.", "The highest power factor is sought among the dopings of 10¹⁷ to 10²¹ per cm³ that give the coefficient the carriers' own sign, and leave the Fermi level within 0.5 eV of the gap. At 600 and 900 K it is still rising at one of those limits."]}, "run_times": {"this_property": ["r²SCAN single point, 2 runs (8 atoms): 8 s (36 k-points) and 14 s (180 k-points) on 4 vCPUs (AMD EPYC).", "r²SCAN single point with band energies, 2 runs (8 atoms, 36 k-points): 8 s (bands at 10 k-points) and 13 s (bands at 68 k-points) on 4 vCPUs (AMD EPYC).", "r²SCAN+SOC single point with band energies, 3 runs (8 atoms, 36 k-points): from 5 s (bands at 12 k-points) to 28 s (bands at 198 k-points) on 16 vCPUs (AMD EPYC), summing to 44 s.", "BoltzTraP2, band interpolation and Boltzmann transport (8 atoms, 11 bands, 233 irreducible k-points): 8 s on 4 vCPUs (AMD EPYC).", "BoltzTraP2, band interpolation and search for valleys (8 atoms, 11 bands, 233 irreducible k-points): 4 s on 4 vCPUs (AMD EPYC).", "Together these used 15 vCPU-minutes."]}}